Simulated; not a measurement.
{"title": "Diffusion of Bi through hexagonal NbN, by N vacancies", "series": ["Bi in conducting nitrides, on a non-metal's site", "Guests in hexagonal NbN, on the N site"], "method": "Plane-wave PAW DFT in our DFT code, in a neutral periodic cell of the ideal crystal, of fixed size, at 0 K, with no zero-point energy or spin–orbit coupling. The learned potential PET-OMat-S 1.0 proposed starting structures, and gives none of the values. r²SCAN relaxed them with quicker settings: a 2×2×2 k-mesh, a smearing of 0.2 eV, coarser grids, larger cores for a host's late metals, and plane waves that fade out around 390 eV. r²SCAN's energies are single points at those structures, on a 6×6×6 mesh (interpolated from a coarser one) with that cutoff at 510 eV and a search for lower electronic and magnetic states, and are extrapolated from a smearing of 0.1 eV to none. PBEsol, RPBE and optB86b-vdW gave single points on the coarse mesh, with spin only where r²SCAN has moments and with those structures stretched to each one's own lattice, and take r²SCAN's correction for the mesh.", "search": "The potential found 7 forms and tried 33 paths between them. r²SCAN then made 7 relaxations, screened the saddles that could matter by single points, and made 4 climbing-image elastic bands, from bent starts. No saddle's vibrations were calculated. The search allows one vacancy, within 5.2 Å of the guest, and at most one host atom on a wrong site, so it leaves out clusters of vacancies. This is diffusion through the perfect lattice, while in a real film grain boundaries are often much faster.", "definitions": "The migration barrier is the highest saddle of the lowest path found on which the guest can travel without end, over the defect's lowest form. The pair has to travel as a whole, so the vacancy must also get round the guest, or leave it and come back. A binding energy is positive where the two attract. The activation energies are the highest saddle over the lone guest on its site, with and without the cost of making the vacancy, and hold at low temperature while few guests are paired. But where a vacancy costs less than the binding energy, most guests on these sites are paired in equilibrium, so the one with equilibrium vacancies counts from the pair, and equals the migration barrier. Clusters aren't allowed for. A guest that prefers another sort of site has to pay that difference too. A removed host atom goes to a reservoir at either of two limits. Each is where the host meets that pure element (body-centred cubic Nb; N₂ gas) or, if that comes first, where the other element's vacancies cost nothing. Each method has its own limits, which are named as in r²SCAN. These are outer bounds, which ignore antisites, the host's other compounds and any that the guest would form. A relaxation volume is by how much the defect would swell the crystal at a fixed shape (which the bulk modulus also assumes), and directions are on the conventional cell's three axes.", "known_errors": "Against measurements, the main method's activation energies with equilibrium vacancies, taken at a pure element's chemical potential or midway between the two and not at these records' narrower limits, were 51% off on average (2.25 eV, and at worst 101% too high, for Mo in MoSi₂) for 10 cases in TiC, ZrC, NbC, NiAl, MoSi₂, TiSi₂, CoSi₂ and TiN, and 9 were too high. That misses our mark for the values. The other functionals erred alike. The cell's size and the search's limits explain a part. The rest, which wasn't tested, is probably that real samples are off stoichiometry, and diffuse by clusters of defects or along boundaries. So diffusion in a real film may be many decades faster. The barrier wasn't checked apart from the other terms. In tests, a final mesh 1.6 times as dense moved 9 barriers by 0.01 eV on average (0.4% of their size, and 0.03 eV at most), and 21 vacancies' formation energies by 0.03 eV on average (1.4% of their size, and 0.13 eV at most). Cells of twice the size moved 14 barriers by 0.09 eV on average (3.0% of their size, and 0.39 eV at most), and 12 vacancies' formation energies by 0.07 eV on average (2.3% of their size, and 0.29 eV at most). VASP in our DFT code's place moved 7 barriers by 0.01 eV on average (0.3% of their size, and 0.02 eV at most), and 4 vacancies' formation energies by 0.01 eV on average (0.3% of their size, and 0.02 eV at most). The search can miss a lower path or form. Of 53 routes that a test searched again, twice as hard and with other potentials, 4 ended with a saddle or a resting form over 0.1 eV lower, and 2 with one that much higher, by up to 23% of the barrier. Binding energies are less sure in proportion. The denser mesh moved 7 of them by 0.03 eV on average (9% of their size, and 0.06 eV at most), and the larger cells moved 10 by 0.04 eV (10%, and 0.14 eV at most).", "doubts": ["Some of these results are doubtful; see the notes after them."], "host": {"name": "hexagonal NbN", "structure": "WC type", "space_group": "P-6m2 (187)", "r²SCAN lattice constants, Å": [2.953, 2.953, 2.876], "r²SCAN bulk modulus, GPa": 332, "supercell": "128 sites, at least 11.5 Å from their images", "formation energy, eV per atom": {"r²SCAN": -1.33, "PBEsol": -1.33, "RPBE": -0.95, "optB86b-vdW": -1.34}, "r²SCAN mean Bader charges, e": {"Nb": 1.59, "N": -1.59}, "r²SCAN chemical potentials, in eV from the pure elements'": {"Nb-rich": {"Nb": 0.0, "N": -2.66}, "N-rich": {"Nb": -2.66, "N": 0.0}}}, "values": {"migration barrier, eV": {"r²SCAN": 4.25, "PBEsol": 3.79, "RPBE": 3.73, "optB86b-vdW": 3.82}, "vacancy's formation energy, eV": {"against pure N": {"r²SCAN": 4.62, "PBEsol": 4.64, "RPBE": 3.73, "optB86b-vdW": 4.63}, "Nb-rich": {"r²SCAN": 1.96, "PBEsol": 1.97, "RPBE": 1.82, "optB86b-vdW": 1.96}, "N-rich": {"r²SCAN": 4.62, "PBEsol": 4.64, "RPBE": 3.73, "optB86b-vdW": 4.63}}, "activation energy with equilibrium vacancies, eV": {"Nb-rich": {"r²SCAN": 5.65, "PBEsol": 5.22, "RPBE": 5.01, "optB86b-vdW": 5.25}, "N-rich": {"r²SCAN": 8.31, "PBEsol": 7.88, "RPBE": 6.92, "optB86b-vdW": 7.92}}, "binding energy of the lowest pair, eV": {"r²SCAN": 0.56, "PBEsol": 0.55, "RPBE": 0.54, "optB86b-vdW": 0.53}, "activation energy at a fixed concentration of vacancies, eV": {"r²SCAN": 3.69, "PBEsol": 3.24, "RPBE": 3.19, "optB86b-vdW": 3.29}, "r²SCAN binding energy of a pair 5.11 Å apart, partly with the quicker settings, eV": 0.1, "the path's highest hop that moves the guest": {"in which": "the guest moves 2.77 Å", "its top over the lowest pair, eV": {"r²SCAN": 3.43, "PBEsol": 3.16, "RPBE": 2.94, "optB86b-vdW": 3.15}}, "directions": "That barrier is for travel within the (0 0 1) plane or any equivalent. A vacancy that goes further than 5.2 Å from the guest wasn't tried, and might open more directions at that barrier.", "migration barrier in all three dimensions (an upper bound), eV": {"r²SCAN": 4.85, "PBEsol": 4.73, "RPBE": 4.3, "optB86b-vdW": 4.64}, "agreement": "r²SCAN, PBEsol, RPBE and optB86b-vdW put the migration barrier from 3.73 to 4.25 eV, a spread of 12% of r²SCAN's value."}, "rates": {"about": "Each is log₁₀ of a rate in s⁻¹, as ν exp(−E/kT) with that functional's energy. ν is 13 THz, the frequency in a sine-shaped well of the limiting hop's r²SCAN height, length and mass. That leaves out the entropy and the number of equivalent hops, which can add two or more decades, and an error of 0.1 eV is 0.75 decades at 400 °C.", "one pair's passages over the highest saddle": {"100 °C": {"r²SCAN": -44.3, "PBEsol": -38.1, "RPBE": -37.2, "optB86b-vdW": -38.4}, "400 °C": {"r²SCAN": -18.7, "PBEsol": -15.3, "RPBE": -14.8, "optB86b-vdW": -15.5}, "800 °C": {"r²SCAN": -6.8, "PBEsol": -4.7, "RPBE": -4.4, "optB86b-vdW": -4.8}}}, "the lowest form, in r²SCAN": {"form": "The guest is on a site of N, 0.11 Å from its centre. Empty site: N (2.8 Å from the guest).", "guest's nearest atoms' distances, Å": {"Nb": [2.49, 2.49, 2.49, 2.52, 2.52, 2.52], "N": [3.02, 3.02, 3.02, 3.02, 3.02, 3.02, 3.05]}, "guest's Bader charge, e": -0.69, "guest's Bader volume, Å³": 19.2, "guest's moment, μB": 0.0, "relaxation volume, Å³": 25.1, "atoms around the guest (x y z from it, Å)": "Nb -1.75 1.01 1.45; Nb 0.00 -2.02 1.45; Nb 1.75 1.01 1.45; Nb 1.63 0.94 -1.67; Nb 0.00 -1.88 -1.67; Nb -1.63 0.94 -1.67; N 3.02 0.03 -0.12; N 1.49 -2.63 -0.12; N 1.53 2.60 -0.12; N -1.49 -2.63 -0.12; N -1.53 2.60 -0.12; N -3.02 0.03 -0.12; N 0.00 0.00 -3.05"}, "the highest saddle, in r²SCAN": {"on a hop in which": "an atom of N moves 2.9 Å", "that atom's nearest atoms' distances, Å": {"Nb": [2.04, 2.05, 2.27, 2.27, 2.41, 2.41], "N": [2.25]}, "guest's nearest atoms' distances, Å": {"Nb": [2.47, 2.47, 2.49, 2.49, 2.51, 2.51], "N": [2.97, 2.97, 2.98, 2.98, 3.06, 3.06, 3.08]}, "guest's Bader charge, e": -0.69, "guest's Bader volume, Å³": 18.9, "guest's moment, μB": 0.0, "relaxation volume, Å³": 26.2, "atoms around the guest (x y z from it, Å)": "Nb 1.55 1.00 1.64; Nb 1.55 1.00 -1.64; Nb -0.12 -1.92 1.58; Nb -0.12 -1.92 -1.58; Nb -1.73 0.95 1.56; Nb -1.73 0.95 -1.56; N 1.42 2.60 0.00; N 1.38 -2.63 0.00; N -0.12 0.01 2.98; N -0.12 0.01 -2.98; N -1.62 2.59 0.00; N -1.61 -2.61 0.00; N -3.08 0.04 0.00"}, "path": {"about": "Energies here are r²SCAN's with the quicker settings, over form A, which is the lowest with the final ones. These hops can be repeated without end, and each round advances the guest by 2.56 Å along [1 2 0] on average.", "forms": {"A": {"energy, eV": 0.0, "form": "The guest is on a site of N, 0.11 Å from its centre. Empty site: N (2.8 Å from the guest)."}, "B": {"energy, eV": 0.17, "form": "The guest is on a site of N, 0.09 Å from its centre. Empty site: N (2.9 Å from the guest)."}, "C": {"energy, eV": 0.61, "form": "The guest is on a site of N, 0.0 Å from its centre. Empty site: N (5.1 Å from the guest)."}}, "hops": [{"from": "B", "to": "C", "in which": "an atom of N moves 2.9 Å", "top, eV": 4.18}, {"from": "C", "to": "B", "in which": "an atom of N moves 2.9 Å", "top, eV": 4.18}, {"from": "B", "to": "B", "in which": "the guest moves 2.77 Å", "top, eV": 3.43}, {"from": "B", "to": "B", "in which": "an atom of N moves 2.94 Å", "top, eV": 3.84}]}, "notes_on_the_results": {"doubts": ["A host atom's hop limits the path, and atoms can take wrong sites well under its top. Cycles with two host atoms on wrong sites weren't tried, so the barrier is an upper bound."]}, "run_times": ["r²SCAN relaxation of the perfect supercell, in our DFT code (128 atoms): 78 s on 16 vCPUs (AMD EPYC).", "r²SCAN single points at the full cutoff, on the fine mesh with a search for lower electronic states, and on the coarse mesh, in our DFT code, 2 runs (127 to 128 atoms): 504 to 542 s each on 16 vCPUs (AMD EPYC).", "single points in PBEsol, RPBE, optB86b-vdW, in our DFT code, 2 runs (127 to 128 atoms): 111 to 119 s each on 8 vCPUs (AMD EPYC).", "relaxations of a reference crystal or molecule in each functional, in our DFT code, 8 runs (1 to 6 atoms): 7 to 62 s each on 8 vCPUs (AMD EPYC).", "a search for forms and paths with the learned potential PET-OMat-S 1.0, which only proposes structures (127 atoms): 401 s on 8 vCPUs (Intel Xeon).", "a stretch of the search for the lowest path, which is many r²SCAN relaxations and elastic bands, in our DFT code (127 atoms): 112 s on one H100.", "r²SCAN single points at the full cutoff, on the fine mesh with a search for lower electronic states, and on the coarse mesh, in our DFT code, 5 runs (127 to 128 atoms): 34 to 64 s each on one H100.", "single points in PBEsol, RPBE, optB86b-vdW, in our DFT code, 2 runs (127 to 128 atoms): 12 to 27 s each on one H100.", "a search for single sites' forms with the learned potential PET-OMat-S 1.0, which only proposes structures, 2 runs (127 to 128 atoms): 48 to 200 s each on 4 vCPUs (Intel Xeon).", "r²SCAN relaxations of one site, in our DFT code, 2 runs (127 to 128 atoms): 66 to 121 s each on 8 vCPUs (AMD EPYC, AMD EPYC 9755)."]}